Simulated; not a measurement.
{"formula": "RbBiGe2Cl8", "space_group": "P-1", "property": "orbital make-up of the electronic states", "method": {"name": "r²SCAN+rVV10, with Löwdin's projections of the states", "program": "our DFT code", "known_error": "In our tests on 61 crystals, our DFT code and VASP agreed within 0.05 eV on a centre and 1 point on a share nine times in ten, but another choice of orbitals often changes a share by 10 to 60% of itself, and typically moves a centre by 0.1 eV, or by 0.3 for an early metal's d and 0.7 for a metal's p."}, "notes": ["Our DFT code projects the states on free atoms' orbitals, made orthogonal by Löwdin's method, and our own script averages over energy, so counts and shares are approximate.", "A shell's centre is the mean energy of the middle 80% of its filled states, over all its element's atoms, and its marks are the means around their 10% and 90% points. Its count includes its share of the bonds, so a formally empty shell has one too.", "Energies are from the valence-band top, and states are counted down to −17 eV. A shell may have gaps between its marks, so its centre is a mean and needn't be a level. Weight in a distant band can pull a mark far out, and the centre too.", "The shares of the highest filled and the lowest empty state are means over any states that are degenerate with them. Those within 0.3 eV can differ, since a flatter band nearby can outweigh that state.", "The rest of the states lies in shells that aren't named, such as most elements' outer s, or in no orbital, as between the atoms. Most metals' empty p shells aren't projected on, so their neighbours' counts and shares take in part of that weight.", "These states are calculated without spin–orbit coupling, which would split Bi 6p and Rb 4p.", "The remaining notes are on the crystal's structure and ground state.", "Without spin–orbit coupling, the gap in r²SCAN+rVV10 of a compound of Pb, Bi or Po can be far wider than the real one, as it is in PbTe and Bi₂Te₃.", "With spin–orbit coupling a gap in r²SCAN+rVV10 is usually too narrow, so it needn't be nearer the real one than the gap without."], "values": {"filled_shells": {"Rb 4p": {"electrons_per_atom": 6.0, "centre_eV": -9.38, "lower_mark_eV": -9.4, "upper_mark_eV": -9.3}, "Bi 6s": {"electrons_per_atom": 2.0, "centre_eV": -9.58, "lower_mark_eV": -13.3, "upper_mark_eV": -2.4}, "Bi 6p": {"electrons_per_atom": 1.8, "centre_eV": null, "lower_mark_eV": null, "upper_mark_eV": -2.5}, "Ge 4s": {"electrons_per_atom": 1.9, "centre_eV": -5.44, "lower_mark_eV": -10.4, "upper_mark_eV": -0.4}, "Ge 4p": {"electrons_per_atom": 1.6, "centre_eV": null, "lower_mark_eV": null, "upper_mark_eV": -0.9}, "Cl 3p": {"electrons_per_atom": 5.4, "centre_eV": -2.27, "lower_mark_eV": -4.3, "upper_mark_eV": -1.0}}, "shares_within_0.3_eV_of_the_valence_band_top_percent": {"Cl 3p": 64, "Ge 4s": 21, "Ge 4p": 9, "Bi 6s": 4, "Bi 6p": 1, "the rest": 1}, "shares_within_0.3_eV_of_the_conduction_band_bottom_percent": {"Bi 6p": 44, "Ge 4p": 29, "Cl 3p": 14, "the rest": 13}, "shares_of_the_highest_filled_state_percent": {"Cl 3p": 63, "Ge 4s": 21, "Ge 4p": 9, "Bi 6s": 7, "the rest": 1}, "shares_of_the_lowest_empty_state_percent": {"Bi 6p": 38, "Ge 4p": 37, "Cl 3p": 9, "the rest": 15}}, "structure": {"cell": {"a": 5.99, "b": 6.688, "c": 9.175, "alpha": 97.68, "beta": 86.93, "gamma": 91.66}, "sites": [["Rb", "1a", 0, 0, 0], ["Bi", "1b", 0, 0, 0.5], ["Ge", "2i", 0.4863, 0.518, 0.2562], ["Cl", "2i", 0.2432, 0.166, 0.2915], ["Cl", "2i", 0.2561, 0.657, 0.4674], ["Cl", "2i", 0.2771, 0.1456, 0.7182], ["Cl", "2i", 0.2502, 0.6035, 0.0886]], "relaxed_in": "r²SCAN+rVV10", "starting_structure": "a calculated one from the Alexandria database"}, "ground_state": {"method": "r²SCAN+rVV10", "program": "our DFT code", "energy_above_hull_meV_per_atom": 63, "magnetic_order": "none"}, "notes_on_the_results": {"notes": ["Part of Bi 6p lies far down, among the s bands, which pull its lower mark down to −14.7 eV, and can pull its centre too, which comes out at −5.15 eV, so neither is given as a value.", "Part of Ge 4p lies far down, among the s bands, which pull its lower mark down to −14.8 eV, and can pull its centre too, which comes out at −4.60 eV, so neither is given as a value.", "The highest energy at which Rb 4p holds most of the states is −9.30 eV, and the next band begins 1.80 eV above that."]}, "run_times": {"this_property": ["Our DFT code, r²SCAN+rVV10 single point with density of states (12 atoms, 60 k-points, 540-point k-mesh for the density of states): 66 s on 16 vCPUs (Intel Xeon)."]}}